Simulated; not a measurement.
{"formula": "MnGaAl", "space_group": "P4_2/mmc", "property": "relaxed structure and formation energy", "method": {"name": "r²SCAN", "program": "dft", "known_error": "On magnetic metals in our tests, it missed measured formation enthalpies by 0.08 eV per atom and volumes by 2% on average. Its competing phases and elements may have used one too. Put on one zero, their energies agreed within 0.13 meV per atom in nine of ten, but about one magnetic run in fifty ended in another state."}, "notes": ["A learned potential took the relaxation's first steps, and DFT finished it. No distortion of lower symmetry was looked for, except any that an order of spins or orbitals brings, so the crystal may be unstable against one.", "The hull is built from a list of measured and predicted phases of these elements, in the same method. Most of those were relaxed by a learned potential and then loosely by DFT, which in a few left the potential's cell as it was.", "In our tests the cohesive energies of 22 transition metals missed by 0.4 eV per atom on average, and a compound carries its elements' errors in proportion.", "The states at the Fermi level are averaged over about 0.1 eV.", "Our list of phases has no other structure of this formula, so none was compared.", "r²SCAN can give a metal moments that are too large, or that the real one lacks, and can choose the wrong order."], "structure": {"cell": {"a": 4.305, "c": 5.275}, "sites": [["Mn", "2e", 0, 0, 0.25], ["Ga", "2c", 0, 0.5, 0], ["Al", "2d", 0, 0.5, 0.5]], "relaxed_in": "r²SCAN", "before_relaxation": {"source": "a calculated one from the Alexandria database", "space_group": "P4_2/mmc", "cell": {"a": 4.262, "c": 5.292}, "sites": [["Mn", "2e", 0, 0, 0.25], ["Ga", "2c", 0, 0.5, 0], ["Al", "2d", 0, 0.5, 0.5]]}}, "values": {"formation_energy_eV_per_atom": -0.173, "energy_above_hull_meV_per_atom": 61, "cohesive_energy_eV_per_atom": 3.39, "band_gap_eV": 0.0, "states_at_fermi_level_per_eV_per_atom": 0.53, "unenhanced_sommerfeld_coefficient_mJ_per_K2_per_mol_of_atoms": 1.25, "density_g_per_cm3": 5.15, "volume_Å3_per_atom": 16.29, "magnetic_order": "antiferromagnetic", "kind_of_order_is_decided_in_this_method": true, "net_moment_μB_per_formula_unit": 0.0, "dimensions_of_bonding": 3, "is_polar": false, "nearest_neighbours_Å": {"Mn–Al": 2.52, "Mn–Ga": 2.52}, "neighbours": {"Mn": "4 Ga at 2.52 Å, 4 Al at 2.52 Å and 2 Mn at 2.64 Å", "Ga": "4 Mn at 2.52 Å and 6 Al (2 at 2.64 and 4 at 3.04 Å)", "Al": "4 Mn at 2.52 Å and 6 Ga (2 at 2.64 and 4 at 3.04 Å)"}, "lowest_mixture_of_other_formulas": [{"formula": "MnGa4", "space_group": "Im-3m", "share_of_atoms": 0.417, "formation_energy_eV_per_atom": -0.14, "structure_is_from": "the Materials Project"}, {"formula": "Mn3Al5", "space_group": "I4/mmm", "share_of_atoms": 0.333, "formation_energy_eV_per_atom": -0.283, "structure_is_from": "Alexandria"}, {"formula": "MnAl", "space_group": "P4/mmm", "share_of_atoms": 0.25, "formation_energy_eV_per_atom": -0.324, "structure_is_from": "the Materials Project"}], "energy_above_that_mixture_meV_per_atom": 61}, "notes_on_the_results": {"notes": ["The formation energy is relative to antiferromagnetic δ-Mn (lower in r²SCAN than its usual form), α-Ga and fcc Al."]}, "run_times": {"relaxation_and_ground_state": ["The learned potential PET-OMat, first guess at the structure, which DFT may not use (6 atoms): 8 s on 4 vCPUs (Intel Xeon).", "r²SCAN single point, 21 runs: from 4 s (6 atoms, 320 k-points, light settings) to 19 s (12 atoms, 196 k-points, spin-polarised, light settings) on 4 vCPUs (AMD EPYC), summing to 4.3 min.", "r²SCAN single point, 4 runs (spin-polarised): from 11 s (12 atoms, 432 k-points) to 16 s (24 atoms, 80 k-points, light settings) on 16 vCPUs (AMD EPYC), summing to 50 s.", "r²SCAN relaxation (6 atoms, 360 k-points, spin-polarised, 5 steps): 13 s on 4 vCPUs (AMD EPYC).", "r²SCAN relaxation, 3 runs (12 atoms, spin-polarised): from 12 s (180 k-points, 6 steps) to 24 s (432 k-points, 5 steps) on 16 vCPUs (AMD EPYC), summing to 52 s.", "r²SCAN single point with band energies (12 atoms, 432 k-points, bands at 115 k-points, spin-polarised): 19 s on 16 vCPUs (AMD EPYC).", "Together these used 51 vCPU-minutes."]}}